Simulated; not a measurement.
{"material": "amorphous SiO₂/largely crystalline HfO₂ with an oxide layer of 75% Ti and 25% Ce", "family": "dipole layers between amorphous silica and largely crystalline hafnia", "design": {"dopant": "Ti", "codopant": "Ce", "share": 25}, "added_cations_1e14_per_cm2": {"Ce": 1.81, "Ti": 5.44}, "method": "Learned potentials made this structure. NEP89 quenched the two films, and PET-MAD relaxed them, and then, with every mass set to 25 u, melted the middle of the stack at 5000 K, held it at 3200 K for 4.5 ps, cooled it to 1400 K in 9 ps and then to 100 K, and relaxed it. r²SCAN at 500 eV (PAW, Γ point, dipole correction) then relaxed it for up to 12 steps, towards 0.12 eV/Å. Atoms tagged 0 stayed where the potentials put them, and those tagged 2 moved as one body. The undoped stacks' and crystalline oxides' values were calculated beforehand in the DFT code, with the same PAW files. A threshold shift is the vacuum step of a blank, which is the same stack with a layer of HfO₂, less this stack's.", "check_against_measurements": "This method missed its check: for six elements, differences between mean shifts were 0.32 V off, where 0.25 was allowed and predicting no change gives 0.44. That supports a large change's direction, and not its size. The other quantities are unchecked. No measured shift was compared for Ce. Measured with Ti alone, in other stacks: about +0.25 V for 1 nm of its oxide (Maeng et al., Applied Physics Letters 96, 082905, 2010).", "limits": "There is no silicon channel, gate metal or fixed charge, and the layer was put at the interface by hand. The potentials have no explicit long-range electrostatics. PET-MAD's energies favour large dipoles more than r²SCAN's do, so it probably exaggerates differences between layers. The slab's free faces can set its gap. The melt's height is fixed by an assumed volume for each oxide, which the added thickness mostly repeats.", "note": "This is one small glass. Its step scatters from glass to glass by 0.6 to 1.2 V, depending on the layer, so only the mean of many is a prediction. A state's shares are as the DFT code divides it among the atoms, and another division would give other shares.", "zero_of_the_shifts": "The blank only adds HfO₂ to HfO₂, which should shift nothing, yet its vacuum step lies 0.26 ± 0.05 V from that of the stack with no layer, for an unknown cause. So the zero of these shifts is unsure by about that much, and those from the blank were mostly more negative than the measured ones.", "threshold_shift_of_all_cells_V": {"mean": -0.278, "standard_error": 0.061, "cells": 122, "mean_from_the_stack_with_no_layer": -0.015}, "r2SCAN": {"vacuum_step_hafnia_less_silica_eV": -1.997, "slab_gap_eV": 1.707, "highest_filled_state_shares": {"O": 0.94, "Si": 0.02, "Hf": 0.01, "Ti": 0.03, "Ce": 0.0}, "lowest_empty_state_shares": {"O": 0.04, "Si": 0.0, "Hf": 0.0, "Ti": 0.0, "Ce": 0.96}, "threshold_shift_V": -0.002, "largest_force_left_eV_per_angstrom": 0.919, "dopants": {"Ce": {"effective_coordination_number": 4.34, "oxygen_bond_angstrom": 2.181, "share_of_its_oxygens_on_Si": 0.38, "share_of_its_oxygens_on_Hf": 0.38}, "Ti": {"effective_coordination_number": 3.99, "oxygen_bond_angstrom": 1.832, "share_of_its_oxygens_on_Si": 0.38, "share_of_its_oxygens_on_Hf": 0.43}}, "Si_O_Si_bridges": 41, "oxygens_on_one_Si": 14, "O_O_bonds": 0}, "HSE06_on_that_structure": {"vacuum_step_hafnia_less_silica_eV": -2.141, "slab_gap_eV": 3.265}, "structure_from_the_learned_potentials": {"cell_angstrom": [10.5, 10.5, 29.0], "elements": "O O O O Si O O Si O O O Si O O Si O O Si O O O O O O O O O O Si O Si O Si O O Si O Si O O O O Si O Si O O Si O O Si Si Si O O Si O O O O O Si Si O Si Si O Si Si Si O O O O O O O O O O O Hf Hf O Hf Hf O O O O O O O O O O O O O Hf O Hf O Hf O O O Hf O O O O Hf O O O O O Hf O Hf O Hf Hf Hf Hf Hf Hf Hf Hf O O O Hf Hf O O Hf O O O Hf O Hf O O O Ti Ti Ti O O Ti O O Ce O Ce O O O Ti O O Ti O O O", "tags": "101111010100111100110011010010011000100010010101010101110000000101001001112111112221212111222121222222121211122211112212112111112122122222221112111111111111111111111111", "positions_angstrom": [[1.238, 1.67, 10.1], [8.316, 8.392, 5.418], [5.624, 4.277, 11.249], [1.071, 10.294, 12.016], [0.79, 1.325, 11.658], [1.543, 2.194, 12.778], [6.318, 6.711, 5.239], [5.693, 2.707, 10.995], [1.421, 1.264, 5.493], [6.396, 0.139, 10.39], [6.534, 1.057, 5.918], [5.37, 5.598, 5.931], [3.84, 10.053, 10.04], [3.944, 5.394, 9.802], [3.221, 8.881, 15.744], [9.694, 1.618, 11.621], [9.181, 1.003, 5.559], [1.27, 0.757, 8.79], [10.117, 3.915, 15.129], [7.29, 2.377, 11.18], [0.269, 9.429, 5.694], [5.67, 9.144, 5.726], [7.182, 3.43, 20.007], [3.319, 7.661, 8.716], [2.613, 5.385, 7.534], [4.714, 6.569, 12.16], [7.86, 4.992, 8.095], [8.038, 2.604, 7.276], [4.307, 5.228, 11.38], [3.978, 0.631, 5.694], [2.709, 4.539, 6.15], [9.141, 6.237, 9.944], [2.788, 8.86, 9.678], [3.137, 3.019, 6.447], [5.168, 0.045, 7.991], [8.206, 8.943, 8.318], [1.432, 9.659, 9.207], [0.126, 0.5, 6.076], [1.202, 4.577, 5.557], [2.591, 0.856, 7.863], [2.457, 3.607, 16.239], [9.595, 8.329, 7.739], [6.825, 8.054, 6.0], [3.214, 4.456, 12.269], [2.78, 1.459, 6.362], [4.988, 2.118, 9.642], [8.992, 4.563, 5.756], [8.851, 7.567, 10.801], [10.44, 6.802, 5.765], [5.021, 1.801, 12.195], [10.389, 5.257, 6.238], [1.073, 8.689, 11.9], [3.793, 6.082, 8.374], [10.26, 8.215, 11.137], [9.3, 3.709, 10.018], [8.685, 3.995, 14.375], [3.939, 5.173, 5.262], [8.042, 10.459, 7.752], [7.034, 8.044, 7.629], [0.086, 0.824, 7.689], [4.993, 6.322, 7.331], [9.786, 8.22, 6.124], [7.77, 4.099, 6.745], [8.112, 8.691, 9.889], [9.235, 4.966, 8.964], [5.083, 0.452, 9.52], [6.305, 4.276, 6.087], [5.329, 0.082, 6.368], [8.803, 2.944, 11.379], [7.97, 1.132, 6.641], [10.423, 5.112, 7.873], [2.398, 8.183, 11.106], [10.245, 6.729, 16.559], [1.956, 3.517, 19.692], [5.751, 6.986, 23.707], [2.175, 5.452, 17.983], [9.918, 3.417, 20.163], [7.621, 5.109, 18.206], [4.603, 0.135, 20.064], [9.695, 8.803, 18.203], [8.514, 1.734, 21.945], [1.794, 8.731, 23.333], [4.38, 10.483, 22.234], [9.841, 0.024, 20.096], [9.627, 3.485, 22.234], [6.081, 5.21, 19.609], [5.792, 5.229, 21.751], [1.975, 7.0, 19.919], [2.239, 1.655, 18.107], [4.707, 5.195, 18.146], [8.193, 6.981, 23.759], [2.941, 10.482, 23.758], [3.265, 5.233, 21.946], [4.023, 7.584, 16.397], [0.5, 6.984, 23.705], [4.664, 3.445, 20.043], [5.751, 3.482, 23.709], [0.543, 8.731, 21.748], [2.941, 3.482, 23.761], [1.793, 5.232, 23.333], [8.192, 10.482, 23.757], [7.046, 8.731, 23.334], [7.237, 7.198, 19.63], [1.794, 1.73, 23.333], [4.658, 2.543, 14.899], [0.542, 5.233, 21.747], [1.859, 10.471, 19.902], [3.529, 7.002, 18.413], [9.929, 6.855, 19.941], [3.264, 1.734, 21.945], [8.516, 8.732, 21.944], [8.513, 5.233, 21.943], [3.418, 0.074, 18.404], [5.39, 9.334, 12.296], [10.131, 4.823, 18.092], [8.85, 3.789, 12.755], [8.192, 3.484, 23.761], [5.792, 1.724, 21.751], [3.339, 3.487, 18.148], [0.541, 1.723, 21.749], [8.91, 6.764, 18.067], [2.441, 8.762, 18.272], [7.044, 1.73, 23.335], [0.801, 8.734, 19.608], [5.953, 1.771, 19.615], [0.899, 5.27, 19.689], [0.813, 1.703, 19.622], [8.64, 3.389, 18.599], [4.379, 3.484, 22.237], [8.63, 0.043, 18.353], [2.941, 6.982, 23.759], [5.792, 8.73, 21.751], [7.39, 1.824, 18.04], [9.63, 10.483, 22.232], [7.044, 5.232, 23.335], [3.264, 8.732, 21.944], [0.501, 3.484, 23.703], [4.379, 6.984, 22.234], [5.752, 10.483, 23.707], [0.5, 10.483, 23.705], [7.121, 10.244, 19.654], [0.863, 4.926, 16.303], [1.077, 8.002, 13.317], [9.63, 6.983, 22.232], [5.204, 8.637, 18.284], [6.19, 7.939, 14.565], [7.143, 10.006, 16.764], [7.901, 7.211, 13.971], [6.241, 0.403, 12.252], [0.586, 7.648, 15.01], [4.009, 10.168, 16.39], [7.338, 7.39, 16.9], [6.17, 8.6, 19.851], [4.728, 6.962, 20.121], [9.262, 8.1, 14.549], [6.274, 1.49, 15.724], [6.913, 0.521, 13.922], [2.961, 3.203, 13.964], [1.608, 8.901, 15.856], [7.697, 2.973, 15.162], [8.065, 5.501, 14.498], [6.088, 8.496, 16.527], [3.534, 8.826, 14.154], [4.759, 1.874, 17.953], [4.826, 8.01, 13.251], [7.975, 7.276, 12.137], [9.895, 1.689, 18.128], [1.599, 6.086, 14.939]]}, "structure_after_r2SCAN": {"cell_angstrom": [10.5, 10.5, 29.0], "elements": "O O O O Si O O Si O O O Si O O Si O O Si O O O O O O O O O O Si O Si O Si O O Si O Si O O O O Si O Si O O Si O O Si Si Si O O Si O O O O O Si Si O Si Si O Si Si Si O O O O O O O O O O O Hf Hf O Hf Hf O O O O O O O O O O O O O Hf O Hf O Hf O O O Hf O O O O Hf O O O O O Hf O Hf O Hf Hf Hf Hf Hf Hf Hf Hf O O O Hf Hf O O Hf O O O Hf O Hf O O O Ti Ti Ti O O Ti O O Ce O Ce O O O Ti O O Ti O O O", "tags": "101111010100111100110011010010011000100010010101010101110000000101001001112111112221212111222121222222121211122211112212112111112122122222221112111111111111111111111111", "positions_angstrom": [[1.295, 1.658, 10.099], [8.316, 8.392, 5.418], [5.919, 4.367, 10.948], [1.14, 10.303, 12.084], [0.921, 1.336, 11.668], [1.824, 2.234, 12.654], [6.318, 6.711, 5.239], [5.869, 2.776, 10.866], [1.421, 1.264, 5.493], [6.299, -0.0, 10.514], [6.534, 1.057, 5.918], [5.37, 5.598, 5.931], [3.81, 10.055, 10.038], [3.924, 5.328, 9.776], [3.316, 8.26, 15.654], [9.838, 1.665, 11.693], [9.181, 1.003, 5.559], [1.27, 0.757, 8.79], [10.108, 3.606, 15.054], [7.412, 2.275, 11.006], [0.269, 9.429, 5.694], [5.67, 9.144, 5.726], [7.335, 2.934, 19.885], [3.315, 7.65, 8.732], [2.613, 5.385, 7.534], [5.118, 6.816, 11.701], [7.86, 4.992, 8.095], [8.038, 2.604, 7.276], [4.637, 5.339, 11.239], [3.978, 0.631, 5.694], [2.709, 4.539, 6.15], [9.171, 6.245, 9.943], [2.772, 8.852, 9.675], [3.137, 3.019, 6.447], [5.168, 0.045, 7.991], [8.206, 8.943, 8.318], [1.425, 9.657, 9.205], [0.126, 0.5, 6.076], [1.202, 4.577, 5.557], [2.591, 0.856, 7.863], [2.619, 3.273, 16.015], [9.595, 8.329, 7.739], [6.825, 8.054, 6.0], [3.796, 4.648, 12.442], [2.78, 1.459, 6.362], [5.058, 2.071, 9.64], [8.992, 4.563, 5.756], [8.91, 7.594, 10.773], [10.44, 6.802, 5.765], [5.201, 2.101, 12.22], [10.389, 5.257, 6.238], [1.079, 8.697, 11.898], [3.793, 6.082, 8.374], [10.301, 8.3, 11.043], [9.365, 3.711, 10.009], [8.673, 3.856, 14.345], [3.939, 5.173, 5.262], [8.042, 10.459, 7.752], [7.034, 8.044, 7.629], [0.086, 0.824, 7.689], [4.993, 6.322, 7.331], [9.786, 8.22, 6.124], [7.77, 4.099, 6.745], [8.103, 8.688, 9.889], [9.235, 4.966, 8.964], [5.076, 0.41, 9.53], [6.305, 4.276, 6.087], [5.329, 0.082, 6.368], [8.877, 2.906, 11.34], [7.97, 1.132, 6.641], [10.423, 5.112, 7.873], [2.417, 8.193, 11.124], [10.372, 6.337, 16.469], [2.102, 3.019, 19.5], [5.904, 6.485, 23.573], [2.265, 4.974, 17.842], [10.079, 2.953, 20.018], [7.718, 4.637, 18.099], [4.733, -0.338, 19.931], [9.798, 8.325, 18.097], [8.667, 1.233, 21.81], [1.947, 8.23, 23.199], [4.533, 9.982, 22.1], [9.999, -0.461, 19.962], [9.78, 2.983, 22.1], [6.182, 4.688, 19.484], [5.945, 4.728, 21.617], [2.094, 6.486, 19.818], [2.382, 1.139, 17.916], [4.81, 4.663, 18.021], [8.346, 6.479, 23.625], [3.094, 9.981, 23.624], [3.418, 4.732, 21.812], [4.081, 6.978, 16.342], [0.653, 6.483, 23.571], [4.819, 2.942, 19.91], [5.904, 2.981, 23.575], [0.696, 8.229, 21.614], [3.095, 2.981, 23.627], [1.946, 4.731, 23.199], [8.346, 9.98, 23.623], [7.199, 8.23, 23.2], [7.386, 6.75, 19.5], [1.947, 1.229, 23.199], [4.746, 1.899, 14.899], [0.695, 4.732, 21.613], [2.013, 9.982, 19.747], [3.633, 6.473, 18.327], [10.05, 6.358, 19.797], [3.417, 1.232, 21.811], [8.669, 8.23, 21.81], [8.666, 4.732, 21.809], [3.566, -0.452, 18.263], [4.945, 9.766, 12.704], [10.232, 4.36, 17.921], [8.744, 3.726, 12.72], [8.345, 2.982, 23.627], [5.945, 1.223, 21.617], [3.437, 2.982, 17.926], [0.694, 1.222, 21.615], [8.982, 6.306, 17.939], [2.56, 8.241, 18.166], [7.197, 1.229, 23.201], [0.933, 8.232, 19.482], [6.087, 1.285, 19.485], [1.0, 4.763, 19.536], [0.973, 1.212, 19.469], [8.781, 2.93, 18.465], [4.532, 2.982, 22.103], [8.788, -0.434, 18.232], [3.095, 6.481, 23.625], [5.945, 8.229, 21.617], [7.536, 1.368, 17.905], [9.783, 9.982, 22.098], [7.198, 4.731, 23.201], [3.417, 8.231, 21.81], [0.654, 2.983, 23.569], [4.532, 6.483, 22.1], [5.905, 9.982, 23.573], [0.654, 9.981, 23.571], [7.268, 9.774, 19.526], [0.968, 4.57, 16.118], [0.98, 7.923, 13.266], [9.783, 6.482, 22.098], [5.287, 8.209, 18.195], [6.233, 7.83, 14.434], [7.248, 9.602, 16.665], [7.983, 7.114, 13.971], [6.203, 0.471, 12.305], [0.61, 7.35, 14.921], [4.189, 9.53, 16.227], [7.39, 6.981, 16.791], [6.315, 8.13, 19.729], [4.88, 6.441, 19.988], [9.285, 7.97, 14.695], [6.509, 1.149, 15.698], [7.215, 0.401, 13.759], [3.374, 3.056, 13.804], [1.724, 8.487, 15.806], [7.628, 2.893, 15.145], [8.18, 5.404, 14.506], [6.155, 8.134, 16.443], [3.523, 7.993, 14.062], [4.903, 1.361, 17.805], [4.928, 8.015, 13.068], [8.115, 7.284, 12.159], [10.035, 1.209, 18.005], [1.567, 5.772, 14.718]]}, "run_times": ["melt and quench of 2 cells with the learned potential PET-MAD, 64 runs (168 atoms): 2,931 to 5,860 s each on 4 vCPUs (AMD EPYC).", "r²SCAN relaxation, 128 runs (168 atoms): 215 to 11,271 s each on 16 vCPUs (AMD EPYC, Intel Xeon).", "HSE06 single point, 4 runs (168 atoms): 455 to 694 s each on 16 vCPUs (AMD EPYC)."]}